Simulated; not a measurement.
{"formula": "PaU4O10", "space_group": "I4/m", "property": "electric field gradients and quadrupole couplings", "method": {"name": "r²SCAN+U (U = 1 eV on uranium)", "program": "dft", "known_error": "In our tests on 74 crystals, none a known magnet or with a U, 83 quadrupole couplings lay typically 10% from the measured ones, but small ones can be far off, and in four salts with nearly degenerate d orbitals Fe's Mössbauer splittings were mostly 1.6 to 3 times too large."}, "notes": ["The gradients are for atoms at rest. Vzz is the tensor's principal value of largest size. A coupling is the size of eQVzz/h, for the isotope's tabulated quadrupole moment Q (Stone, IAEA, INDC(NDS)-0833, 2021). A site's number counts its element's sites in the structure's order.", "Spin–orbit coupling is left out, which can move the gradients at and beside Pa and U. In our tests it moved some heavy elements' by next to nothing, and Bi's in Bi₂Se₃ by over half.", "The gradients are those of the magnetic state, whose order, uneven filling of the orbitals or slight distortion can give a site a gradient or an asymmetry that the structure's symmetry forbids. Where it makes a site's atoms differ, the largest is given. An NQR line leaves out the hyperfine field of that order, which would split it.", "The remaining notes are on the crystal's structure and ground state.", "Few compounds of Pa have been made, so a missing competing phase is likelier than usual.", "The ground state's moments on uranium are the spins alone, without the orbital moments that spin–orbit coupling brings. The real moments on uranium, and their order, may be quite different, or they may vanish.", "r²SCAN+U can choose the wrong magnetic order, or give one to a crystal that really has none."], "caution": "Some of these results are doubtful; see the notes after them.", "structure": {"cell": {"a": 8.644, "c": 5.506}, "sites": [["Pa", "2a", 0, 0, 0], ["U", "8h", 0.201, 0.4011, 0], ["O", "4d", 0, 0.5, 0.25], ["O", "16i", 0.1031, 0.1912, 0.2444]], "relaxed_in": "r²SCAN+U (U = 1 eV on uranium)", "starting_structure": "a calculated one from the Alexandria database"}, "values": {"sites": {"Pa": {"Vzz_1e21_V_per_m2": null}, "U": {"Vzz_1e21_V_per_m2": null}, "O1": {"Vzz_1e21_V_per_m2": -1.18, "asymmetry": 0.0, "Vzz_axis": "along c", "isotope": "17O", "quadrupole_coupling_size_MHz": 0.73, "highest_NQR_line_MHz": 0.219}, "O2": {"Vzz_1e21_V_per_m2": -0.28, "asymmetry": 0.88, "Vzz_axis": "towards a neighbouring U", "isotope": "17O", "quadrupole_coupling_size_MHz": 0.175, "highest_NQR_line_MHz": 0.047}}}, "ground_state": {"method": "r²SCAN+U", "program": "dft", "energy_above_hull_meV_per_atom": 7, "magnetic_order": "ferromagnetic"}, "notes_on_the_results": {"notes": ["In 10²¹ V/m², Vzz comes out as −1.97 (asymmetry 0.00) at Pa and +3.7 (asymmetry 0.60) at U. That isn't given as a value, since the f shell may be partly filled, and this calculation can't be relied on for which of its orbitals are filled.", "By Löwdin's projections, O1's p orbital along the axis of Vzz holds 1.63 electrons, and the two across it 1.61 each on average; O2's p orbital along the axis of Vzz holds 1.61 electrons, and the two across it 1.61 each on average. These counts move charge from anions to cations, so they compare only between sites with like neighbours, and to about 0.03 electron. In our tests an imbalance of under 0.2 electron followed the gradient poorly.", "Where the asymmetry is near 1, Vzz's sign and axis say little.", "The remaining notes are on the crystal's structure and ground state.", "The electrons with a U may settle in several states, and this is the lowest that a search found in this cell.", "r²SCAN puts the filled 5f levels of protactinium too high and the empty ones too low, which can close a gap, and then makes its magnetic order unreliable. Such salts are usually insulators, so the real crystal may well have a gap."]}, "run_times": {"this_property": ["r²SCAN+U single point with electric field gradients, 2 runs (15 atoms, spin-polarised): 1.9 min (500 k-points) and 2.8 min (1,215 k-points) on 16 vCPUs (Intel Xeon).", "r²SCAN+U single point (15 atoms, 768 k-points, spin-polarised): 2.0 min on 16 vCPUs (Intel Xeon).", "Together these used 1.8 vCPU-hours."]}}